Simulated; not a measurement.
{"formula": "Ti4NiIr", "space_group": "P4/mmm", "property": "optical response and colour of a metal", "method": {"name": "r²SCAN", "program": "dft", "known_error": "In our tests on 21 metals, its reflectance near 633 nm missed the measured one by 4 percentage points in the median, but by 19 to 28 in copper, TiN and AuAl₂, and in an earlier test by 38 in VN."}, "notes": ["The spectrum is that of independent particles, without local fields or spin–orbit coupling. The free electrons' damping isn't calculated, but taken as 0.1 eV. The transitions between bands are smeared by 0.1 eV, and their lifetimes, which would smooth peaks and dips, are left out.", "A reflectance is a flat surface's at normal incidence, and the colour is that of its mirror reflection in daylight. They and ε are means over polarisations. The film is free-standing and has that mean ε, and the sunlight is AM1.5G. The sphere is far smaller than the wavelength, and a value for a range is a mean over photon energy.", "The lowest plasmon is taken as the first energy at which ε₁ rises through zero with an ε₂ under 2, or under 5 if that zero is sharp. The strongest peak of energy loss can lie far higher. Over 8 eV ε₁ often grazes zero, so the plasmon can be many eV wide, and another zero could have counted. Its energy hasn't been tested against measurement."], "values": {"unscreened_plasma_energy_of_free_electrons_eV": 3.93, "least_unscreened_plasma_energy_over_polarisations_eV": 2.79, "polarisation_of_plasmon_and_onset": "across c", "lowest_plasmon_eV": 14.78, "interband_onset_eV": null, "reflectance_percent": {"450 nm": 53, "550 nm": 59, "633 nm": 58, "650 nm": 57}, "permittivity_at_633_nm": {"ε1": 3.6, "ε2": 29}, "interband_ε2": {"0.5 eV": 43, "0.75 eV": 42, "1 eV": 44, "1.25 eV": 37, "1.5 eV": 32, "2 eV": 29, "3 eV": 17, "5 eV": 10}, "colour_CIELAB": {"L*": 81, "a*": -3, "b*": 4, "C*": 5}, "sunlight_absorbed_by_an_opaque_piece_percent": 41, "daylight_through_a_10_nm_film_percent": 16, "width_of_hyperbolic_range_eV": 0.0, "absorption_of_a_small_sphere_in_water_um2_per_um3": {"400 to 700 nm": 12, "700 to 1350 nm": 4.0}, "mean_interband_ε2_from_800_to_2500_nm": 39}, "structure": {"cell": {"a": 3.032, "c": 9.709}, "sites": [["Ti", "2g", 0, 0, 0.3348], ["Ti", "2h", 0.5, 0.5, 0.1543], ["Ni", "1a", 0, 0, 0], ["Ir", "1d", 0.5, 0.5, 0.5]], "relaxed_in": "r²SCAN", "starting_structure": "a calculated one from the Open Quantum Materials Database"}, "ground_state": {"method": "r²SCAN", "program": "dft", "energy_above_hull_meV_per_atom": 22, "magnetic_order": "none"}, "notes_on_the_results": {"notes": ["The free electrons' plasma energy is 3.93 eV (4.4 across c and 2.8 along c). The plasmon is given for light polarised across c, where the crystal conducts best. That polarisation's ε₁ first rises through zero at 0.66 eV, but with an ε₂ of 47 that is too damped to count as a plasmon. The lowest zero that is sharp, or has little loss, is the plasmon at 14.78 eV.", "For light polarised across c, the ε₂ of the transitions between bands is already over 1 at 0.3 eV, the lowest energy that is looked at, so no onset is given. A clear window, in which it stays under 1 just above the plasmon, is looked for only where the plasmon lies under 5 eV.", "At 633 nm, depending on the polarisation, it reflects 59% across c and 55% along c, a contrast of 4 points.", "The absorption of a small sphere of it in water has no strong, clear peak between 0.5 and 5 eV, but rises to 48 μm² per μm³ by 5 eV. The sphere's plasmon needs ε₁ near −3.5 and a small ε₂.", "From 2.14 eV to 2.64 eV, ε₁ is negative for one polarisation and positive for another, and that is the widest of several such stretches. But to count as hyperbolic it has to be larger in size than ε₂ in both, and no such range is 0.05 eV wide. Within that stretch it comes nearest at 2.40 eV, where ε is −6.9 + 26i across c and 5.6 + 21i along c."]}, "run_times": {"this_property": ["r²SCAN single point with independent-particle optics (6 atoms, 600 k-points, 300-point k-mesh for the optics, 101 bands, k·p interpolation between the k-points): 50 s on 4 vCPUs (AMD EPYC)."]}}